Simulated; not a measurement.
{"formula": "MgCrO4·5H2O", "space_group": "P-1", "property": "band gap", "method": {"name": "HSE06, without phonons or spin–orbit coupling, but for the values that name the coupling", "program": "dft", "known_error": "We have no test on chromates, and in our tests on 35 oxides of other early transition metals with wide gaps, HSE06 lay 1.0 eV above the measured edge of absorption on average."}, "notes": ["The chromate ion also absorbs light below this gap, by an excitation within the ion, so the gap is no edge of absorption.", "Coordinates of k are in the reciprocal axes of the conventional cell."], "structure": {"cell": {"a": 6.11, "b": 6.273, "c": 10.49, "alpha": 76.34, "beta": 82.02, "gamma": 71}, "sites": [["Mg", "1a", 0, 0, 0], ["Mg", "1g", 0, 0.5, 0.5], ["Cr", "2i", 0.3567, 0.0278, 0.7102], ["O", "2i", 0.0316, 0.2309, 0.4176], ["O", "2i", 0.1507, 0.1919, 0.0713], ["O", "2i", 0.1753, 0.7021, 0.1235], ["O", "2i", 0.1756, 0.2865, 0.6643], ["O", "2i", 0.2775, 0.9189, 0.8611], ["O", "2i", 0.3034, 0.5393, 0.4042], ["O", "2i", 0.3461, 0.4524, 0.8669], ["O", "2i", 0.3572, 0.8589, 0.614], ["O", "2i", 0.3804, 0.9514, 0.2934], ["H", "2i", 0.1038, 0.8147, 0.5907], ["H", "2i", 0.1072, 0.6607, 0.2113], ["H", "2i", 0.1669, 0.1252, 0.3793], ["H", "2i", 0.2251, 0.2948, 0.0091], ["H", "2i", 0.2503, 0.1125, 0.1441], ["H", "2i", 0.2698, 0.4432, 0.7939], ["H", "2i", 0.3434, 0.6552, 0.1312], ["H", "2i", 0.2945, 0.6155, 0.8715], ["H", "2i", 0.3441, 0.682, 0.3698], ["H", "2i", 0.4413, 0.4075, 0.3962]], "relaxed_in": "r²SCAN+rVV10", "starting_structure": "a measured one from the Crystallography Open Database"}, "values": {"band_gap_eV": 4.56, "gap_type": "indirect", "valence_top_at": "zone-boundary point k = (0.5, 0.5, 0.5)", "conduction_bottom_at": "zone-boundary point k = (0.5, 0, 0)", "least_direct_gap_eV": 4.61, "least_direct_gap_at": "zone-boundary point k = (0.5, 0.5, 0.5)", "band_gap_with_spin_orbit_eV": 4.56}, "ground_state": {"method": "r²SCAN+rVV10", "program": "dft", "energy_above_hull_meV_per_atom": 0, "band_gap_eV": 3.34, "magnetic_order": "none"}, "notes_on_the_results": {"notes": ["Spin–orbit coupling doesn't change the gap in r²SCAN on this structure, and so is taken not to change HSE06's."]}, "run_times": {"this_property": ["HSE06 single point with band energies (42 atoms, 18 k-points, bands at 6 k-points): 32 s on 16 vCPUs (AMD EPYC).", "r²SCAN single point, 2 runs (42 atoms): 10 s (32 k-points) and 17 s (108 k-points) on 16 vCPUs (AMD EPYC).", "r²SCAN single point with band energies, 2 runs (42 atoms, 32 k-points): 8 s (bands at 30 k-points) and 18 s (bands at 108 k-points) on 16 vCPUs (AMD EPYC).", "r²SCAN+SOC single point with band energies (42 atoms, 32 k-points, with a search for the band edges over many further k-points): 31 s on 16 vCPUs (AMD EPYC).", "Together these used 31 vCPU-minutes.", "Of these, the runs added for a study of the band edges with spin–orbit coupling (methods run: r²SCAN, r²SCAN+SOC) used 22 vCPU-minutes.", "A calculation may also rest on runs that weren't added for it."]}}